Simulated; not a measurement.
{"formula": "BaO", "space_group": "P6_3/mmc", "property": "relaxed structure and formation energy", "method": {"name": "r²SCAN", "program": "dft", "known_error": "On oxides and halides in our tests, it missed measured formation enthalpies by 0.07 eV per atom and volumes by 1% on average. Its competing phases and elements may have used one too. Put on one zero, their energies agreed within 0.13 meV per atom in nine of ten, but about one magnetic run in fifty ended in another state."}, "notes": ["A learned potential took the relaxation's first steps, and DFT finished it. No distortion of lower symmetry was looked for, except any that an order of spins or orbitals brings, so the crystal may be unstable against one.", "The hull is built from a list of measured and predicted phases of these elements, in the same method. Most of those were relaxed by a learned potential and then loosely by DFT, which in a few left the potential's cell as it was.", "The formation energy is relative to bcc Ba and O₂ molecules.", "A real form can lie above another if it is made at high pressure or temperature. DFT can also misrank two forms, as r²SCAN puts rutile above anatase, and hcp Co above bcc.", "The gap in r²SCAN is typically 20 to 30% too narrow, by our tests."], "structure": {"cell": {"a": 3.787, "c": 6.616}, "sites": [["Ba", "2c", "1/3", "2/3", 0.25], ["O", "2a", 0, 0, 0]], "relaxed_in": "r²SCAN", "before_relaxation": {"source": "a calculated one from the Materials Project", "space_group": "P6_3/mmc", "cell": {"a": 3.819, "c": 6.654}, "sites": [["Ba", "2c", "1/3", "2/3", 0.25], ["O", "2a", 0, 0, 0]]}}, "values": {"formation_energy_eV_per_atom": -2.744, "energy_above_hull_meV_per_atom": 15, "cohesive_energy_eV_per_atom": 5.18, "band_gap_eV": 2.9, "gap_is_direct": false, "least_direct_gap_eV": 2.92, "density_g_per_cm3": 6.2, "volume_Å3_per_atom": 20.54, "magnetic_order": "none", "dimensions_of_bonding": 3, "is_polar": false, "nearest_neighbours_Å": {"Ba–O": 2.74}, "neighbours": {"Ba": "6 O at 2.74 Å [BaO₆ trigonal prism]", "O": "6 Ba at 2.74 Å"}, "shortest_distances_of_other_pairs_Å": {"Ba–Ba": 3.79}, "lowest_mixture_of_other_formulas": [{"formula": "Ba4O3", "space_group": "R-3m", "share_of_atoms": 0.7, "formation_energy_eV_per_atom": -2.317, "structure_is_from": "Alexandria"}, {"formula": "BaO2", "space_group": "I4/mmm", "share_of_atoms": 0.3, "formation_energy_eV_per_atom": -2.087, "structure_is_from": "the Materials Project"}], "energy_above_that_mixture_meV_per_atom": -496}, "measured": ["Measured on BaO (Fm-3m): band gap 3.9 eV.", "Measured on BaO (rocksalt, Fm-3m): band gap 4.0 eV.", "Measured on BaO (phase not stated): band gap 3.8 eV (123 to 303 K).", "Measured on BaO (Fm-3m): cohesive energy 5.04 eV per atom (with the zero-point motion left in, extrapolated to 0 K, from enthalpies of formation and atomisation).", "Measured on BaO (Fm-3m): cohesive energy 233.3 kcal/mol (experimental atomization energy per formula unit).", "Measured on BaO (rock salt, Fm-3m): cohesive energy 235 kcal/mol.", "Measured on BaO (rock salt, Fm-3m): density 5.992 g/cm³ (298 K, X-ray density).", "Measured on BaO (halite, Fm-3m): density 6.09 g/cm³ (calculated from molar volume).", "Measured on BaO (Fm-3m): formation enthalpy -553.5 kJ/mol, or -2.868 eV/atom.", "Measured on BaO (NaCl type, Fm-3m): formation enthalpy -553.5 kJ/mol (298 K).", "Measured on BaO (Fm-3m): formation enthalpy -553.5 kJ/mol.", "Measured on BaO (NaCl type, Fm-3m): smallest direct gap 3.98 eV (single crystal, 2 K, direct gap at X point)."], "notes_on_the_results": {"notes": ["Through its 6 O, Ba shares edges with 12 Ba, and corners with 6 Ba (Ba–O–Ba 180°).", "The crystal lies 15 meV per atom above another structure of this formula, a measured one (COD 9008599) in space group Fm-3m. That structure has a formation energy of −2.759 eV per atom and 21.3 Å³ per atom, and is listed with 2 atoms in its primitive cell. On its own mesh of k-points, that structure's gap is 2.4 eV in r²SCAN.", "The relaxed crystal is itself among the listed phases, one from the Materials Project, and the Materials Project or the COD lists a sample in its space group.", "No moments survive from a start with parallel spins.", "The band gap is indirect, from Γ to M. The least direct gap lies at M."]}, "run_times": {"relaxation_and_ground_state": ["r²SCAN single point, 2 runs (4 atoms): 6 s (144 k-points, spin-polarised) and 7 s (600 k-points) on 4 vCPUs (Intel Xeon).", "r²SCAN relaxation (4 atoms, 144 k-points, 4 steps): 7 s on 4 vCPUs (Intel Xeon).", "r²SCAN single point with band energies, 2 runs (4 atoms, 144 k-points): 6 s (bands at 23 k-points) and 8 s (bands at 88 k-points) on 4 vCPUs (Intel Xeon).", "Together these used 2.3 vCPU-minutes."]}}